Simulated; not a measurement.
{"formula": "BaFeGe2", "space_group": "C2/m", "property": "magnetic ground state among collinear orders", "method": {"name": "r²SCAN", "program": "dft", "known_error": "On metals of V to Ni other than oxides and halides in our tests, it told rightly whether a magnet has a net moment or is an antiferromagnet in 82 of 96, made strong magnets' net moments 14% too large on average, and gave moments to 13 of 22 that have no magnetic order. Its competing phases and elements may have used any of our builds. Put on one zero, their energies agreed within 0.13 meV per atom in nine of ten, but about one magnetic run in fifty ended in another state."}, "notes": ["The moments are spins alone, and a site's is that within a sphere whose radius is about 0.4 of its atom's shortest bond.", "A label such as Ge1 counts that element's sites, in the structure's order.", "r²SCAN puts the magnetic metals Cr, Fe and Co too low in energy beside many of their compounds, so one that has been made can seem unstable, most of all where that element is among its competing phases.", "Plain r²SCAN's moments in the antiferromagnetic metals that we tested were about right where the measured ones are large, but 1 to 2 μB too high where those are about 2 μB or less. Plain r²SCAN also gives moments, small or large, to many metals that have no magnetic order."], "caution": "Some of these results are doubtful; see the notes after them.", "structure": {"cell": {"a": 17.417, "b": 4.825, "c": 4.418, "beta": 90.43}, "sites": [["Ba", "4i", 0.1025, 0, 0.2448], ["Fe", "4i", 0.3119, 0, 0.2738], ["Ge", "4i", 0.2488, 0, 0.7695], ["Ge", "4i", 0.4564, 0, 0.2577]], "relaxed_in": "r²SCAN", "starting_structure": "a guess, made by putting other elements into a known structure and scaling its cell"}, "values": {"magnetic_order": "antiferromagnetic", "kind_of_order_is_decided_in_this_method": true, "net_moment_μB_per_formula_unit": 0.0, "site_moments_μB": {"Fe": [2.9, -2.9], "Ge1": [0.04, -0.04]}, "list_of_orders": [{"order": "the ground state's order (spins opposed in half of the Fe–Fe pairs at 4.00 Å, all at 4.35 Å and half at 6.92 Å)", "energy_meV_per_magnetic_atom": -17.2}, {"order": "spins opposed in half of the Fe–Fe pairs at 4.00 Å, none at 4.35 Å and all at 6.92 Å", "energy_meV_per_magnetic_atom": -11.0}, {"order": "spins opposed in half of the Fe–Fe pairs at 4.00 Å, none at 4.35 Å and none at 6.92 Å", "energy_meV_per_magnetic_atom": -10.8}, {"order": "spins opposed in none of the Fe–Fe pairs at 4.00 Å, none at 4.35 Å and all at 6.92 Å", "energy_meV_per_magnetic_atom": -3.7}, {"order": "spins opposed in all of the Fe–Fe pairs at 4.00 Å, none at 4.35 Å and all at 6.92 Å", "energy_meV_per_magnetic_atom": -3.1}, {"order": "parallel spins", "energy_meV_per_magnetic_atom": 0}]}, "ground_state": {"method": "r²SCAN", "program": "dft", "energy_above_hull_meV_per_atom": 190}, "notes_on_the_results": {"notes": ["By their coarse meshes of k-points, the list's energies can be several meV off.", "The crystal's relaxation began in space group Cmcm with 8 atoms in the primitive cell, and didn't keep that symmetry.", "Spins are parallel out to 3.81 Å, and opposed in all of the Fe–Fe pairs at 4.03 Å and in all at 4.42 Å. The spins form (001) layers 2.0 to 2.4 Å apart, two up and two down.", "This is the lowest state found from nine collinear starts. The list's distances and energies, per Fe, are from rougher runs with fewer k-points, on the structure relaxed from parallel spins. With the two compared states relaxed and with the full k-points, this state lies 37 meV per Fe below parallel spins. The list leaves out further states, from +0.9 up.", "This order ends lower than in the list, after a relaxation that strains the crystal by up to 2.2% and shifts atoms by up to 0.12 Å."]}}